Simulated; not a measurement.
{"formula": "NpH2", "space_group": "Fm-3m", "property": "surface energy and work function", "of": {"face": "(1 1 0)", "termination": "NpH2, with NpH2 at 1.87 Å beneath it as cut"}, "method": {"name": "r²SCAN on a slab", "program": "dft", "known_error": "In our r²SCAN tests on four faces of Fe and Ni, work functions were 0.25 to 1.0 eV too low, and Fe's mean surface energy matched measurement; other magnets' are untested."}, "notes": ["The slab was started in the crystal's magnetic order, and no other was tried at the face.", "Its f electrons can settle in other orbitals than the crystal's, which isn't checked directly. In our tests that moved a metal's surface energy by about 0.1 J/m², and made an oxide's far too high.", "The surface stress is rough: in our test on one face of a metal, it went from 0.8 to 1.9 N/m with the mesh and the thickness.", "The moments are sizes, for each element's outermost atoms, however deep those lie. Each is within a sphere whose radius is about 0.4 of its atom's shortest bond, so a change in that bond at the face changes the value by that alone.", "The cut breaks 19.7 Np–H (2.31 to 2.32 Å) bonds per nm², for the two new faces together.", "The slab is bare and stoichiometric. A learned potential (PET-OMat) chose its cut and starting positions, from which r²SCAN relaxed it. A reconstruction may have been missed, and no other thickness was tried.", "The values leave out spin–orbit coupling.", "The remaining notes are on the crystal's structure and ground state.", "A real form can lie above another if it is made at high pressure or temperature. DFT can also misrank two forms, as r²SCAN puts rutile above anatase, and hcp Co above bcc.", "A partly filled 5f shell has several states in r²SCAN, and a calculation can end in one that is up to 0.1 eV per atom above the lowest, with another gap and another ranking of the magnetic orders. In our tests, r²SCAN's volumes for metals with moments on uranium, plutonium or americium ran from 6% too small to 15% too large.", "The ground state's moments on neptunium are the spins alone, without the orbital moments that spin–orbit coupling brings. The real moments on neptunium, and their order, may be quite different, and in many such metals they vanish.", "DFT can miss strong correlation in the 5f bands of neptunium, so the real states at the Fermi level may be quite different.", "r²SCAN can give a metal moments that are too large, or that the real one lacks, and can choose the wrong order."], "caution": "Some of these results are doubtful; see the notes after them.", "structure": {"cell": {"a": 5.34}, "sites": [["Np", "4a", 0, 0, 0], ["H", "8c", 0.25, 0.25, 0.25]], "relaxed_in": "r²SCAN", "starting_structure": "a calculated one from the Materials Project", "slab": {"atoms": 36, "thickness_A": 11.2, "surface_cell": {"a": 3.75, "b": 10.84, "gamma": 90.0}}}, "values": {"surface_energy_J_per_m2": 1.04, "work_function_eV": 1.9, "tensile_surface_stress_averaged_over_directions_N_per_m": 0.2, "outer_atoms_move_out_from_slab_middle_A": {"Np": -0.14, "H": 0.05}, "moment_within_spheres_of_topmost_atoms_μB": {"Np": 3.25}, "their_moment_within_spheres_in_the_crystal_μB": {"Np": 3.26}}, "ground_state": {"method": "r²SCAN", "program": "dft", "energy_above_hull_meV_per_atom": 20, "magnetic_order": "antiferromagnetic"}, "notes_on_the_results": {"notes": ["The final run lies 0.02 J/m² above the end of the relaxation, so it may be in another state of its spins or orbitals, in which the atoms weren't relaxed.", "The final run leaves forces of up to 0.18 eV/Å, so the moves are rough.", "Another cut of this face gives 0.98 J/m².", "The remaining notes are on the crystal's structure and ground state.", "The crystal lies 20 meV per atom above another structure of this formula, one built by analogy with a form of ThH₂, in space group Fm-3m too but with its atoms arranged differently.", "In its magnetic order, a distortion strains the crystal by up to 1.5%, which is averaged out in the structure that is given.", "Spin–orbit coupling takes the ground state's density of states at the Fermi level from 0.28 to 0.35 per eV per atom."]}, "run_times": {"this_property": ["The learned potential PET-OMat, first guess at the structure, which DFT may not use (12 atoms): 11 s on 4 vCPUs (Intel Xeon).", "The learned potential PET-OMat, screening and relaxations of candidate slabs, 4 runs: from 53 s (at most 96 atoms, 1 face) to 2.9 min (at most 96 atoms, 6 faces) on 16 vCPUs, summing to 6.8 min.", "r²SCAN relaxation in a fixed cell, 5 runs (spin-polarised, cell with vacuum): from 1.7 min (12 atoms, 100 k-points, 6 steps) to 28 min (36 atoms, 40 k-points, 6 steps) on 16 vCPUs (AMD EPYC), summing to 76 min.", "r²SCAN single point, 8 runs (spin-polarised): from 27 s (12 atoms, 1,350 k-points) to 11 min (48 atoms, 75 k-points, cell with vacuum) on 16 vCPUs (AMD EPYC), summing to 29 min.", "r²SCAN single point (36 atoms, 75 k-points, spin-polarised, cell with vacuum): 6.4 min on 32 vCPUs (AMD EPYC).", "Together these used 33 vCPU-hours.", "These runs were for 5 cuts of its faces together."]}}